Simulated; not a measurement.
{"series": "Loss of NEt2 from Sn(NEt2)Z3 as a radical, in the gas", "what_changes": "the ligand Z, which stays", "about": "These values are gathered from the members' own records, and the series may have further members that aren't given here. A pair of members is compared in the methods that have both. The methods disagree on it if two put it in opposite orders, each by more than any stated margin, and it's otherwise too close to tell if one is within that margin. Signs are counted likewise. A percentage is null where the mean size is within the margin. Agreement between methods doesn't show that they're right.", "quantities": [{"quantity": "the reaction's enthalpy at 298 K, in kJ/mol", "methods_and_checks": ["Single points, in Gaussian bases, on PBE0-D3(BJ) structures, with shared vibrational and spin–orbit terms. CCSD(T) is in a triple-zeta basis, with MP2's correction to quadruple zeta. A member may never have been made. The check that follows covers only the members that are marked as within it. On 36 measured main-group bond enthalpies (nearly all to H, halogens or alkyls, and none of them to Ga or In), ωB97M-V is off by a mean of 10 kJ/mol (3.1%), and passes the marks that were set beforehand."], "members": [{"member": "SnH3(NEt2) (Z = H)", "ωB97M-V": 245.2, "PBE0-D3(BJ)": 233.2, "r²SCAN-D4": 218.9, "ωB97M(2)": 254.7, "CCSD(T)": 254.7}, {"member": "SnMe3(NEt2) (Z = Me)", "ωB97M-V": 263.3, "PBE0-D3(BJ)": 248.1, "r²SCAN-D4": 233.3, "ωB97M(2)": 271.6, "CCSD(T)": 273.0}, {"member": "SnCl3(NEt2) (Z = Cl)", "ωB97M-V": 246.5, "PBE0-D3(BJ)": 231.0, "r²SCAN-D4": 216.3, "ωB97M(2)": 259.5, "CCSD(T)": 259.6}, {"member": "Sn(NEt2)4 (Z = NEt2, diethylamido)", "ωB97M-V": 248.2, "PBE0-D3(BJ)": 217.6, "r²SCAN-D4": 189.9, "ωB97M(2)": 249.3}], "agreement": {"margin": 4.0, "all methods": {"on_each_member's_sign": {"agree": 4, "disagree": 0}, "on_each_pair's_order": {"agree": 3, "disagree": 0, "too_close_to_tell": 3}}, "PBE0-D3(BJ) against ωB97M-V": {"on_each_member's_sign": {"agree": 4, "disagree": 0}, "on_each_pair's_order": {"agree": 3, "disagree": 0, "too_close_to_tell": 3}, "mean_difference": -18.3, "mean_absolute_difference_as_percent_of_the_mean_size": 7.3, "mean_absolute_difference_in_changes_between_members_as_percent_of_their_mean_size": 100.2}, "r²SCAN-D4 against ωB97M-V": {"on_each_member's_sign": {"agree": 4, "disagree": 0}, "on_each_pair's_order": {"agree": 3, "disagree": 0, "too_close_to_tell": 3}, "mean_difference": -36.2, "mean_absolute_difference_as_percent_of_the_mean_size": 14.4, "mean_absolute_difference_in_changes_between_members_as_percent_of_their_mean_size": 171.8}, "ωB97M(2) against ωB97M-V": {"on_each_member's_sign": {"agree": 4, "disagree": 0}, "on_each_pair's_order": {"agree": 3, "disagree": 0, "too_close_to_tell": 3}, "mean_difference": 7.98, "mean_absolute_difference_as_percent_of_the_mean_size": 3.2, "mean_absolute_difference_in_changes_between_members_as_percent_of_their_mean_size": 65.9}, "CCSD(T) against ωB97M-V": {"on_each_member's_sign": {"agree": 3, "disagree": 0}, "on_each_pair's_order": {"agree": 2, "disagree": 0, "too_close_to_tell": 1}, "mean_difference": 10.8, "mean_absolute_difference_as_percent_of_the_mean_size": 4.3, "mean_absolute_difference_in_changes_between_members_as_percent_of_their_mean_size": 19.9}}}, {"quantity": "the length of the bond that breaks, in Å", "methods_and_checks": ["Relaxed in PBE0-D3(BJ), in the DFT code. On 33 measured gas-phase bond lengths, PBE0-D3(BJ) is off by a mean of 0.009 Å (0.5%), and passes the marks that were set beforehand."], "members": [{"member": "SnH3(NEt2) (Z = H)", "PBE0-D3(BJ)": 2.038}, {"member": "SnMe3(NEt2) (Z = Me)", "PBE0-D3(BJ)": 2.054}, {"member": "SnCl3(NEt2) (Z = Cl)", "PBE0-D3(BJ)": 2.004}, {"member": "Sn(NEt2)4 (Z = NEt2, diethylamido)", "PBE0-D3(BJ)": 2.047}]}]}